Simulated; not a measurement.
{"formula": "CaPd2Bi", "space_group": "Fm-3m", "property": "relaxed structure and formation energy", "method": {"name": "r²SCAN", "program": "dft", "known_error": "On compounds other than oxides and halides in our tests, it missed measured formation enthalpies by 0.06 eV per atom and volumes by 1.6% on average. Its competing phases and elements may have used any of our builds. Put on one zero, their energies agreed within 0.13 meV per atom in nine of ten, but about one magnetic run in fifty ended in another state."}, "notes": ["A learned potential took the relaxation's first steps, and DFT finished it. No distortion of lower symmetry was looked for, except any that an order of spins or orbitals brings, so the crystal may be unstable against one.", "The values with spin–orbit coupling rest on a further run, with no atom moved. All the others leave it out. In our tests on four compounds of Pb, formation energies lay 0.12 eV per atom below measured enthalpies on average without the coupling, and 0.03 below with it.", "The hull is built from a list of measured and predicted phases of these elements, in the same method. Most of those were relaxed by a learned potential and then loosely by DFT, which in a few left the potential's cell as it was.", "In our tests the cohesive energies of 22 transition metals missed by 0.4 eV per atom on average, and a compound carries its elements' errors in proportion.", "Without spin–orbit coupling, which lowers free atoms of Tl, Pb, Bi and Po, the cohesive energy is too high.", "The states at the Fermi level are averaged over about 0.1 eV.", "The formation energy is relative to fcc Ca, fcc Pd (ferromagnetic in r²SCAN, unlike the real metal; the moments lower that metal by about 10 meV per Pd atom) and rhombohedral Bi.", "The relaxed crystal is itself among the listed phases, one from the Materials Project."], "structure": {"cell": {"a": 6.879}, "sites": [["Ca", "4a", 0, 0, 0], ["Pd", "8c", 0.25, 0.25, 0.25], ["Bi", "4b", 0.5, 0.5, 0.5]], "relaxed_in": "r²SCAN", "before_relaxation": {"source": "a calculated one from the Open Quantum Materials Database", "space_group": "Fm-3m", "cell": {"a": 6.912}, "sites": [["Ca", "4a", 0, 0, 0], ["Pd", "8c", 0.25, 0.25, 0.25], ["Bi", "4b", 0.5, 0.5, 0.5]]}}, "values": {"formation_energy_eV_per_atom": -0.616, "energy_above_hull_meV_per_atom": 43, "cohesive_energy_eV_per_atom": 3.76, "band_gap_eV": 0.0, "states_at_fermi_level_per_eV_per_atom": 0.42, "unenhanced_sommerfeld_coefficient_mJ_per_K2_per_mol_of_atoms": 0.99, "density_g_per_cm3": 9.43, "volume_Å3_per_atom": 20.34, "magnetic_order": "none", "formation_energy_with_spin_orbit_eV_per_atom": -0.57, "band_gap_with_spin_orbit_eV": 0.0, "states_at_fermi_level_with_spin_orbit_per_eV_per_atom": 0.45, "dimensions_of_bonding": 3, "is_polar": false, "nearest_neighbours_Å": {"Ca–Pd": 2.98, "Pd–Bi": 2.98}, "neighbours": {"Ca": "8 Pd at 2.98 Å and 6 Bi at 3.44 Å", "Pd": "4 Bi at 2.98 Å, 4 Ca at 2.98 Å and 6 Pd at 3.44 Å", "Bi": "8 Pd at 2.98 Å and 6 Ca at 3.44 Å"}, "lowest_mixture_of_other_formulas": [{"formula": "CaPdBi", "space_group": "Pnma", "share_of_atoms": 0.469, "formation_energy_eV_per_atom": -0.82, "structure_is_from": "the Materials Project"}, {"formula": "Ca2Pd9Bi3", "space_group": "Cmcm", "share_of_atoms": 0.438, "formation_energy_eV_per_atom": -0.474, "structure_is_by_analogy": true}, {"formula": "CaPd2", "space_group": "Fd-3m", "share_of_atoms": 0.094, "formation_energy_eV_per_atom": -0.716, "structure_is_from": "the Materials Project"}], "energy_above_that_mixture_meV_per_atom": 43}, "notes_on_the_results": {"notes": ["Another structure of this formula, one from Alexandria in space group Pmmn, lies 22 meV per atom below the crystal. That structure has a formation energy of −0.638 eV per atom and 21.7 Å³ per atom, and is listed with 8 atoms in its primitive cell. On its own mesh of k-points, that structure's gap is zero in r²SCAN.", "No lower state came from starting with parallel spins."]}, "run_times": {"relaxation_and_ground_state": ["The learned potential PET-MAD, first guess at the structure, which DFT may not use (4 atoms): 13 s on 4 vCPUs (AMD EPYC).", "r²SCAN single point, 4 runs (4 atoms): from 5 s (7×7×7 k-mesh, light settings) to 7 s (7×7×7 k-mesh, spin-polarised, light settings) on 4 vCPUs (AMD EPYC), summing to 25 s.", "r²SCAN relaxation, 2 runs (4 atoms, 4 steps): 7 s (8×8×8 k-mesh) and 15 s (14×14×14 k-mesh) on 4 vCPUs (AMD EPYC).", "r²SCAN single point with band energies (4 atoms, 8×8×8 k-mesh, bands at 108 k-points): 12 s on 4 vCPUs (AMD EPYC).", "r²SCAN single point with density of states (4 atoms, 12×12×12 k-mesh): 13 s on 4 vCPUs (AMD EPYC).", "r²SCAN+SOC single point with density of states (4 atoms, 12×12×12 k-mesh): 12 s on 16 vCPUs (AMD EPYC).", "Together these used 8.9 vCPU-minutes."]}}